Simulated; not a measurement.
{"formula": "KGaSiO4", "space_group": "P31c", "property": "spin–orbit splittings at the band edges", "method": {"name": "r²SCAN with spin–orbit coupling", "program": "dft", "known_error": "In our tests on 11 semiconductors with no atom heavier than tellurium, r²SCAN's split-off energies were typically 5% under the measured ones (in Carrier and Wei, arXiv:cond-mat/0403409), while its gaps are usually too narrow, and its spin splittings have had only one test against measurement (Sakano et al., arXiv:1205.3005)."}, "notes": ["The bands, and so the gap, were made self-consistent with spin–orbit coupling, with no atom moved.", "The remaining notes are on the crystal's structure and ground state.", "The gap in r²SCAN is typically 20 to 30% too narrow, by our tests."], "structure": {"cell": {"a": 5.176, "c": 8.915}, "sites": [["K", "2a", 0, 0, 0], ["Ga", "2b", "1/3", "2/3", 0.1943], ["Si", "2b", "1/3", "2/3", 0.8092], ["O", "2b", "1/3", "2/3", 0.9903], ["O", "6c", 0.0256, 0.3794, 0.7509]], "relaxed_in": "r²SCAN", "starting_structure": "a calculated one, made by putting other elements into a structure from the Materials Project or the Crystallography Open Database and relaxing it with the learned potential PET-OMat"}, "values": {"r²SCAN_gap_without_the_coupling_eV": 4.68, "r²SCAN_gap_with_the_coupling_eV": 4.67, "valence_top_at": "Γ", "conduction_bottom_at": "Γ", "valence_spin_splitting_meV": 0, "valence_spin_splitting_coefficient_α_eV_Å": "under 0.05", "conduction_spin_splitting_meV": 0, "conduction_spin_splitting_coefficient_α_eV_Å": "under 0.05"}, "ground_state": {"method": "r²SCAN", "program": "dft", "energy_above_hull_meV_per_atom": 0, "magnetic_order": "none"}, "notes_on_the_results": {"notes": ["Without the coupling, neither edge is a threefold level that lies clear of the other bands, so no split-off energy is given.", "Spins at the valence edge: the band's two branches lie within 1 meV of each other. Near Γ they have no splitting that is linear in k, or one with a coefficient under 0.05 eV Å. The fit gives about 0.005, which is too small to be resolved here.", "Spins at the conduction edge: the band's two branches lie within 1 meV of each other. Near Γ they have no splitting that is linear in k, or one with a coefficient under 0.05 eV Å."]}, "run_times": {"this_property": ["r²SCAN+SOC single point with band energies (14 atoms, 48 k-points, with a search for the band edges over many further k-points): 21 s on 16 vCPUs (AMD EPYC)."]}}